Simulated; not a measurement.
{"formula": "Ba2CuAgSb2", "space_group": "P-6m2", "property": "electric field gradients and quadrupole couplings", "method": {"name": "r²SCAN+rVV10", "program": "dft", "known_error": "In our tests on 74 crystals, 83 quadrupole couplings of various elements lay typically 10% from the measured ones, and within 25% four times in five, though small ones can be far off."}, "notes": ["The gradients are for atoms at rest. Vzz is the tensor's principal value of largest size. A coupling is the size of eQVzz/h, for the isotope's tabulated quadrupole moment Q (Stone, IAEA, INDC(NDS)-0833, 2021). A site's number counts its element's sites in the structure's order.", "Spin–orbit coupling is left out, which can move the gradients at and beside Sb. In our tests it moved some heavy elements' by next to nothing, and Bi's in Bi₂Se₃ by over half.", "The remaining notes are on the crystal's structure and ground state.", "With spin–orbit coupling a gap in r²SCAN+rVV10 is usually too narrow, so it needn't be nearer the real one than the gap without."], "caution": "The crystal's structure or ground state is in some doubt; see the notes after the results.", "values": {"sites": {"Ba": {"Vzz_1e21_V_per_m2": -2.09, "asymmetry": 0.0, "isotope": "137Ba", "quadrupole_coupling_size_MHz": 11.9, "highest_NQR_line_MHz": 5.96}, "Cu": {"Vzz_1e21_V_per_m2": 7.53, "asymmetry": 0.0, "Vzz_axis": "along c", "isotope": "63Cu", "quadrupole_coupling_size_MHz": 40.0, "highest_NQR_line_MHz": 20.0}, "Ag": {"Vzz_1e21_V_per_m2": 20.2, "asymmetry": 0.0}, "Sb1": {"Vzz_1e21_V_per_m2": -11.1, "asymmetry": 0.0, "isotope": "121Sb", "quadrupole_coupling_size_MHz": 146, "highest_NQR_line_MHz": 43.7}, "Sb2": {"Vzz_1e21_V_per_m2": -14.6, "asymmetry": 0.0, "isotope": "121Sb", "quadrupole_coupling_size_MHz": 192, "highest_NQR_line_MHz": 57.7}}}, "structure": {"cell": {"a": 4.724, "c": 9.33}, "sites": [["Ba", "2g", 0, 0, 0.2481], ["Cu", "1c", "1/3", "2/3", 0], ["Ag", "1f", "2/3", "1/3", 0.5], ["Sb", "1d", "1/3", "2/3", 0.5], ["Sb", "1e", "2/3", "1/3", 0]], "relaxed_in": "r²SCAN+rVV10", "starting_structure": "a calculated one from the Open Quantum Materials Database"}, "ground_state": {"method": "r²SCAN+rVV10", "program": "dft", "energy_above_hull_meV_per_atom": 18, "magnetic_order": "none"}, "notes_on_the_results": {"notes": ["By Löwdin's projections, Cu's d orbitals hold 9.81 electrons, and dxy + dx²−y² − (dxz + dyz)/2 − dz² is −0.02, with z along the axis of Vzz. These counts move charge from anions to cations, so they compare only between sites with like neighbours, and to about 0.03 electron. A positive imbalance makes Vzz more positive, but uneven p orbitals, which aren't counted, often outweigh it.", "The remaining notes are on the crystal's structure and ground state.", "In r²SCAN+rVV10, a gap as narrow as this crystal's is often half the real one, or less."]}, "run_times": {"this_property": ["r²SCAN+rVV10 single point with electric field gradients (6 atoms, 256 k-points): 17 s on 4 vCPUs (AMD EPYC).", "r²SCAN+rVV10 single point (6 atoms, 256 k-points): 20 s on 4 vCPUs (AMD EPYC).", "Together these used 2.5 vCPU-minutes."]}}